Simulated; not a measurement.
{"formula": "Ca3Si2O7", "space_group": "Ima2", "property": "vacancy", "of": {"defect": "O vacancy", "site": ["O", "8c", 0.0419, 0.6788, 0.6716], "charge": 0}, "method": {"name": "r²SCAN supercell, relaxed in a fixed cell", "program": "dft", "known_error": "In 25 pure metals the vacancy's energy was 0.3 eV from the measured one on average and up to 1.1 eV off, and O's in twelve oxides 0.8 eV and up to 1.9; no alloy or metallic compound was checked, and of magnetic compounds only two oxides, whose O vacancies were 0.3 and 0.9 eV too high."}, "notes": ["It is in a supercell of 96 atoms that repeats every 10.2 Å.", "In the compound the chemical potential of O is at most its element's, and wherever it is lower, the vacancy costs less by as much.", "Only the neutral defect was calculated, though in a crystal with a gap a charged one may cost less.", "An element's sites are numbered in the order in which the structure lists them.", "The remaining notes are on the crystal's structure and ground state.", "The gap in r²SCAN is typically 20 to 30% too narrow, by our tests."], "structure": {"cell": {"a": 21.97, "b": 5.084, "c": 11.436}, "sites": [["Ca", "4a", 0, 0, 0], ["Ca", "4b", 0.25, 0.0011, 0.2984], ["Ca", "8c", 0.1043, 0.5031, 0.23], ["Ca", "8c", 0.1682, 0.5032, 0.5231], ["Si", "4a", 0, 0, 0.2527], ["Si", "4b", 0.25, 0.5728, 0.1092], ["Si", "8c", 0.1004, 0.0588, 0.4204], ["O", "4b", 0.25, 0.2473, 0.6095], ["O", "4b", 0.25, 0.7078, 0.9779], ["O", "8c", 0.041, 0.1878, 0.3429], ["O", "8c", 0.0419, 0.6788, 0.6716], ["O", "8c", 0.0917, 0.1931, 0.5476], ["O", "8c", 0.0962, 0.7426, 0.4156], ["O", "8c", 0.1589, 0.1983, 0.3584], ["O", "8c", 0.1912, 0.7032, 0.176]], "relaxed_in": "r²SCAN", "starting_structure": "a measured one from the Crystallography Open Database"}, "values": {"formation_energy_with_its_atom_put_in_its_element_eV": 5.78, "the_same_with_no_atom_moved_eV": 6.16, "element_as": "O₂ molecules", "change_of_net_moment_muB": 0.0}, "ground_state": {"method": "r²SCAN", "program": "dft", "energy_above_hull_meV_per_atom": 1, "magnetic_order": "none"}, "notes_on_the_results": {"notes": ["Of the sites that DFT relaxed, the cheapest is O4.", "Relaxing moves the nearest atom, Si, by 0.21 Å inwards.", "The crystal's gap in r²SCAN is 5.36 eV, and the vacancy leaves 2.0 electrons in it, about 2.0 eV above the valence band.", "A learned potential (PET-OMat) gave DFT its first guesses, and found no other low minimum by pushing the atoms around this vacancy. Also relaxed: O3, 0.12 eV higher (its largest move is O's 0.64 Å, its shortest new contact is Si–Si at 2.40 Å and its highest filled level lies about 1.1 eV above the valence band); O6, 0.33 eV higher (its largest move is Ca's 0.15 Å and its highest filled level lies about 1.9 eV above the valence band); O5, 0.37 eV higher (its largest move is Si's 0.19 Å and its highest filled level lies about 2.2 eV above the valence band); O7, 0.48 eV higher; O1, 0.52 eV higher; O8, 0.54 eV higher; O2, 0.62 eV higher."]}, "run_times": {"this_property": ["The learned potential PET-OMat, relaxations of a supercell with a vacancy (95 atoms, 8 defect positions): 2.3 min on 16 vCPUs (Intel Xeon).", "r²SCAN relaxation in a fixed cell, 10 runs (6 k-points): from 31 s (96 atoms, 5 steps) to 61 s (95 atoms, 6 steps) on 16 vCPUs (AMD EPYC), summing to 7.2 min.", "r²SCAN single point, 29 runs: from 22 s (48 atoms, 30 k-points) to 65 s (95 atoms, 6 k-points, spin-polarised) on 16 vCPUs (AMD EPYC), summing to 20 min.", "r²SCAN single point (48 atoms, 12 k-points): 76 s on 4 vCPUs (AMD EPYC).", "Together these used 8.0 vCPU-hours.", "Its runs, timed or not, include those on the perfect crystal, but not any shared ones behind its element's energy."]}}